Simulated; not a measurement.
{"material": "LaB6", "space_group": "Pm-3m (221)", "method": "Plane-wave PAW DFT in our DFT code, on a perfect, fully ordered crystal, which may really be disordered, or stable only at another pressure or temperature. The main method, r²SCAN, relaxed it at 0 K within its space group, and searched its primitive cell for a lower electronic or magnetic state. Its Fermi surface is in r²SCAN, PBEsol, LAK (the meta-GGA of Lebeda, Aschebrock and Kümmel), HSE06 and r²SCAN with spin–orbit coupling, all from that structure and any moments, with no further search. Spin–orbit coupling is left out unless it's named. The interpolated bands were cut into sheets at a row of energies, for a thermal mean at 295 K, and Chambers's formula was summed over the electrons' semiclassical orbits on them, without magnetic breakdown. Except in any section on phonons, the scattering isn't calculated. Every state is assumed to have either the same mean free path λ or the same relaxation time, whose size then cancels from the weak-field Hall coefficient. In r²SCAN, LAK, HSE06 and r²SCAN with spin–orbit coupling the sheets are the program's coarser ones, since the run with the usual ones failed. The Hall tensors for assumed scattering in r²SCAN, LAK, HSE06 and r²SCAN with spin–orbit coupling, at 295 K, and any bands' parts of them, come instead from further runs, in which our own code summed the weak-field limit of Chambers's formula over the sheets' triangles, with no orbits. Those sheets were cut at the usual accuracy, though in r²SCAN, LAK and r²SCAN with spin–orbit coupling without the program's optional refinement.", "definitions": "The Hall tensor R is that of E = (R B) × J, and is negative for electrons. Its mean is a third of its trace. The Hall density is 1/|eR|, from that mean, and counts the carriers only for a single round pocket. ρλ is the resistivity times an equal path, and its mean is that of the mean conductivity. The Hall mobility is the size of the mean R over the mean resistivity, so in an anisotropic metal it mixes directions. It's left out where the anisotropy is extreme, or puts it above the mobility for every choice of axes. The ballistic conductance is per area of the named plane. x lies along a, y in the plane of a and b, and z at right angles to both.", "tests": "Our tests, as shares of a Hall tensor's largest component (or of 0.5e-10 m³/C, if that is more), for assumed scattering: in the main method, finer meshes and sheets moved about 4,000 metals' tensors at 0 K by a median 0.3%, about one in 100 by over 10%, and the worst by 56%. Our own sum over the triangles stands in for the orbits where the usual sheets failed, where ρλ differs over tenfold between directions, or where the tensors at 0 and 295 K lie very far apart. In PBEsol, VASP with BoltzTraP2 repeated 131 cells of up to 8 atoms within a median 2.5% for equal paths and 5% for equal times, though a tenth were over about 20% off, and the worst 73%. The finer settings moved the mean transverse magnetoresistance at 100 T nm by a median 0.3% of itself and up to 20%, where it's over 0.001%. HSE06's k-mesh is twice as coarse as the others', and neither it nor the phonons' meshes were tested.", "lab_check": "Our Hall coefficients missed their lab check, which was fixed beforehand for equal paths. In 15 nonmagnetic compounds at room temperature, two of them silicides and none an aluminide, the main method's differed from the measured ones by a median 59%, with one sign wrong, and 5 of 14 elements' signs were wrong too. For equal times the compounds' differed by 57%, with no sign wrong. With the phonons' own scattering they differed by 39%, with no sign wrong, in the 14 that gave a value. Most of the measurements are of films or were read off figures, and three doubtful ones were left out. Other studies of three of our worst misses, which we looked for only afterwards, differ from those used by up to tenfold and lie nearer to ours, so these figures may overstate our errors up to twofold.", "series": ["Crystals in Pm-3m with 6 B and 1 X in the primitive cell: Hall coefficients"], "with_the_phonons'_scattering": "Its phonons weren't calculated, so its stability is unchecked too.", "Hall_coefficient_at_295_K_for_assumed_scattering_1e-10_m3_C": {"r²SCAN": {"equal_mean_free_paths": -1.51, "equal_relaxation_times": -3.66}, "PBEsol": {"equal_mean_free_paths": -1.72, "equal_relaxation_times": -3.74}, "LAK": {"equal_mean_free_paths": -1.89, "equal_relaxation_times": -3.78}, "HSE06": {"equal_mean_free_paths": -3.9, "equal_relaxation_times": -4.22}, "r²SCAN with spin–orbit coupling": {"equal_mean_free_paths": -1.53, "equal_relaxation_times": -3.67}}, "its_mean_for_equal_paths": {"sign": "All 5 methods with a value have it negative, though they share that assumption.", "range_across_methods_1e-10_m3_C": 2.39, "as_percent_of_their_mean_size": 110.0}, "from_that_mean": {"r²SCAN": {"sign": "as of electrons", "Hall_density_1e22_per_cm3": 4.14, "Hall_density_per_atom": 0.423, "Hall_mobility_for_each_nm_of_path_cm2_V_s": 0.913}, "PBEsol": {"sign": "as of electrons", "Hall_density_1e22_per_cm3": 3.63, "Hall_density_per_atom": 0.372, "Hall_mobility_for_each_nm_of_path_cm2_V_s": 1.05}, "LAK": {"sign": "as of electrons", "Hall_density_1e22_per_cm3": 3.3, "Hall_density_per_atom": 0.337, "Hall_mobility_for_each_nm_of_path_cm2_V_s": 1.16}, "HSE06": {"sign": "as of electrons", "Hall_density_1e22_per_cm3": 1.6, "Hall_density_per_atom": 0.164, "Hall_mobility_for_each_nm_of_path_cm2_V_s": 2.57}, "r²SCAN with spin–orbit coupling": {"sign": "as of electrons", "Hall_density_1e22_per_cm3": 4.07, "Hall_density_per_atom": 0.416, "Hall_mobility_for_each_nm_of_path_cm2_V_s": 0.929}}, "by_band_in_r²SCAN_for_equal_paths": {"about": "The bands near the Fermi level, upwards in energy, but for those with next to no part. Two that a screw axis sticks together on a face of the zone count as one.", "bands": [{"percent_of_the_conductivity": 99.7, "part_of_the_mean_Hall_coefficient_1e-10_m3_C": -1.37}, {"percent_of_the_conductivity": 0.3, "part_of_the_mean_Hall_coefficient_1e-10_m3_C": -0.138}]}, "magnetoresistance": {"about": "The rise of the resistivity in a field, in % and to no finer than 0.001, for equal paths. It depends only on the field times the path. A mean is over fields and currents along x, y and z. These values have no lab check.", "transverse_mean": {"r²SCAN": {"100 T nm": 1.1, "1000 T nm": 17.0}, "PBEsol": {"100 T nm": 1.0, "1000 T nm": 16.0}, "LAK": {"100 T nm": 1.1, "1000 T nm": 16.0}, "HSE06": {"100 T nm": 1.2, "1000 T nm": 11.0}, "r²SCAN with spin–orbit coupling": {"100 T nm": 1.1, "1000 T nm": 17.0}}, "longitudinal_mean": {"r²SCAN": {"100 T nm": 1.2, "1000 T nm": 16.0}, "PBEsol": {"100 T nm": 1.1, "1000 T nm": 15.0}, "LAK": {"100 T nm": 1.2, "1000 T nm": 15.0}, "HSE06": {"100 T nm": 1.3, "1000 T nm": 11.0}, "r²SCAN with spin–orbit coupling": {"100 T nm": 1.2, "1000 T nm": 16.0}}}, "Fermi_surface": {"r²SCAN": {"rho_lambda_1e-16_ohm_m2": 16.5, "mean_speed_1e5_m_s": 10.3, "ballistic_conductance_1e15_S_m2": {"(001)": 0.474, "(110)": 0.44, "(111)": 0.45}}, "PBEsol": {"rho_lambda_1e-16_ohm_m2": 16.3, "mean_speed_1e5_m_s": 9.78, "ballistic_conductance_1e15_S_m2": {"(001)": 0.48, "(110)": 0.445, "(111)": 0.455}}, "LAK": {"rho_lambda_1e-16_ohm_m2": 16.3, "mean_speed_1e5_m_s": 10.7, "ballistic_conductance_1e15_S_m2": {"(001)": 0.48, "(110)": 0.448, "(111)": 0.456}}, "HSE06": {"rho_lambda_1e-16_ohm_m2": 15.2, "mean_speed_1e5_m_s": 12.6, "ballistic_conductance_1e15_S_m2": {"(001)": 0.513, "(110)": 0.483, "(111)": 0.485}}, "r²SCAN with spin–orbit coupling": {"rho_lambda_1e-16_ohm_m2": 16.5, "mean_speed_1e5_m_s": 10.4, "ballistic_conductance_1e15_S_m2": {"(001)": 0.475, "(110)": 0.441, "(111)": 0.451}}}, "at_0_K": {"Hall_coefficient_1e-10_m3_C": {"r²SCAN": {"equal_mean_free_paths": -1.27, "equal_relaxation_times": -3.65}}, "largest_change_of_a_component_with_finer_meshes_and_sheets_in_r²SCAN": {"equal_mean_free_paths": {"1e-10_m3_C": 0.0, "percent_of_the_largest_component": 0.0}, "equal_relaxation_times": {"1e-10_m3_C": 0.002, "percent_of_the_largest_component": 0.0}}}, "copper_calculated_likewise": {"Hall_coefficient_at_295_K_1e-10_m3_C": {"with_the_phonons'_scattering": {"r²SCAN": -0.399, "PBEsol": -0.389, "RPBE": -0.477}, "equal_mean_free_paths": {"r²SCAN": -0.357, "PBEsol": -0.358, "LAK": -0.35, "HSE06": -0.375}, "equal_relaxation_times": {"r²SCAN": -0.452, "PBEsol": -0.453, "LAK": -0.444, "HSE06": -0.472}}, "transverse_magnetoresistance_at_100_T_nm_percent": {"r²SCAN": 0.027, "PBEsol": 0.027, "LAK": 0.027, "HSE06": 0.028}}, "structure_in_r²SCAN": {"conventional_cell": {"lengths_A": [4.1526, 4.1526, 4.1526], "angles_deg": [90.0, 90.0, 90.0]}, "primitive_vectors_A": [[4.1526, 0.0, 0.0], [0.0, 4.1526, 0.0], [0.0, 0.0, 4.1526]], "fractional_sites": [["La", 0.0, 0.0, 0.0], ["B", 0.2, 0.5, 0.5], ["B", 0.8, 0.5, 0.5], ["B", 0.5, 0.2, 0.5], ["B", 0.5, 0.8, 0.5], ["B", 0.5, 0.5, 0.2], ["B", 0.5, 0.5, 0.8]]}, "run_times": ["r²SCAN relaxation of the crystal, with a search for lower electronic states, in our DFT code (7 atoms): 121 s on 16 vCPUs (Intel Xeon).", "r²SCAN Fermi sheets at 295 K, with their orbits in a magnetic field, in our DFT code, in which at least one calculation stopped for want of memory: 266 s on 16 vCPUs (Intel Xeon).", "r²SCAN Fermi sheets at 295 K, with their orbits in a magnetic field, in our DFT code (7 atoms): 43 s on 16 vCPUs (Intel Xeon).", "r²SCAN Fermi sheets at 0 K, with their orbits in a magnetic field, in our DFT code, 2 runs (7 atoms): 47 to 66 s each on 16 vCPUs (Intel Xeon).", "PBEsol Fermi sheets at 295 K, with their orbits in a magnetic field, in our DFT code (7 atoms): 161 s on 16 vCPUs (AMD EPYC).", "LAK Fermi sheets at 295 K, with their orbits in a magnetic field, in our DFT code, in which at least one calculation stopped for want of memory: 28 s on 16 vCPUs (AMD EPYC).", "LAK Fermi sheets at 295 K, with their orbits in a magnetic field, in our DFT code (7 atoms): 21 s on 16 vCPUs (AMD EPYC).", "HSE06 Fermi sheets at 295 K, with their orbits in a magnetic field, in our DFT code, in which at least one calculation stopped for want of memory: 36 s on 16 vCPUs (Intel Xeon).", "HSE06 Fermi sheets at 295 K, with their orbits in a magnetic field, in our DFT code (7 atoms): 237 s on 16 vCPUs (Intel Xeon).", "r²SCAN with spin–orbit coupling Fermi sheets at 295 K, with their orbits in a magnetic field, in our DFT code, in which at least one calculation stopped for want of memory: 224 s on 16 vCPUs (Intel Xeon).", "r²SCAN with spin–orbit coupling Fermi sheets at 295 K, with their orbits in a magnetic field, in our DFT code (7 atoms): 68 s on 16 vCPUs (Intel Xeon).", "r²SCAN Fermi sheets at 295 K, for the sum over their triangles, in our DFT code (7 atoms): 27 s on 16 vCPUs (Intel Xeon).", "LAK Fermi sheets at 295 K, for the sum over their triangles, in our DFT code (7 atoms): 48 s on 16 vCPUs (AMD EPYC).", "HSE06 Fermi sheets at 295 K, for the sum over their triangles, in our DFT code, in which at least one calculation stopped for want of memory, 2 runs: 21 to 40 s each on 16 vCPUs (AMD EPYC, Intel Xeon).", "HSE06 Fermi sheets at 295 K, for the sum over their triangles, in our DFT code, 2 runs (7 atoms): 121 to 489 s each on 32 vCPUs (AMD EPYC, Intel Xeon).", "r²SCAN with spin–orbit coupling Fermi sheets at 295 K, for the sum over their triangles, in our DFT code (7 atoms): 90 s on 16 vCPUs (AMD EPYC)."]}